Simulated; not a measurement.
{"formula": "Sc2WO6", "space_group": "P4_2/mnm", "property": "lattice thermal conductivity", "of": {"temperature_K": 300}, "method": {"name": "the phonons' Boltzmann equation with three-phonon, four-phonon and isotope scattering, and wave-like tunnelling between branches, on forces from r²SCAN", "program": "The DFT code, phono3py 4.13 and FourPhonon 1.3, with our own scripts for the force constants", "known_error": "In our test of r²SCAN near 300 K on 44 crystals that are bonded in three dimensions, it lay typically 13% above single crystals' measured values and 50% above polycrystals', and one in ten was off by a factor of 2."}, "notes": ["The crystal is taken as perfectly ordered, and any mixing of its elements on one kind of site, as in a solid solution, would usually lower the conductivity, and greatly if their masses differ widely.", "The conductivity is a mean over directions, for the perfect lattice as it is at 0 K, whether or not that survives to this temperature.", "The force constants were fitted to the forces in 66 randomly displaced supercells, with Born charges found by perturbation theory with r²SCAN.", "The strongest bonds set the cubic forces' share, which says little of a loosely held atom.", "The carriers' medians are weighted by the heat that each mode carries, and that of the free path needn't be the product of the other two. These medians follow whichever modes still carry the heat, so more scattering can raise them.", "Branches are counted from the lowest at each wavevector.", "The phonons' mesh has 405 wavevectors, and a listed mode's share of the heat is that of all its equivalent wavevectors together. The modes nearest Γ also stand for the longer waves that the mesh misses, so their shares, and those of the lowest frequencies, depend on the mesh.", "Tunnelling between branches is in the conductivity, and is left out of the shares of the heat and of the medians.", "The grains' walls are taken to scatter every phonon. The values by axis within one grain have the bulk crystal's tunnelling.", "An element's sites are numbered in the order in which the structure lists them.", "Wavevectors q are in the reciprocal axes of the conventional cell.", "The values leave out spin–orbit coupling.", "The remaining notes are on the crystal's structure and ground state.", "The gap in r²SCAN is typically 20 to 30% too narrow, by our tests.", "With spin–orbit coupling a gap in r²SCAN is usually too narrow, so it needn't be nearer the real one than the gap without."], "values": {"conductivity_W_per_m_K": 10, "conductivity_by_axis_W_per_m_K": {"a": 10, "b": 10, "c": 9.5}, "isotopically_pure_conductivity_W_per_m_K": 10, "conductivity_in_100_nm_grains_W_per_m_K": 6.4, "conductivity_by_axis_within_one_100_nm_grain_W_per_m_K": {"a": 6.9, "b": 6.9, "c": 5.4}, "frequency_below_which_heat_is_carried_in_100_nm_grains_cm-1": {"50%": 94, "90%": 265}, "percent_of_heat_by_the_lowest_three_branches_in_100_nm_grains": 51, "lattice_thermal_diffusivity_mm2_per_s": 3.8, "isochoric_heat_capacity_MJ_per_m3_K": 2.65, "heat_carriers": {"median_free_path_nm": 53, "median_speed_km_per_s": 3.4, "median_lifetime_ps": 12, "percent_of_heat_capacity_that_carries_half_the_heat": 0.79}, "frequency_below_which_heat_is_carried_cm-1": {"50%": 75, "90%": 219}, "percent_of_heat_by_frequency_cm-1": {"0 to 50": 25, "50 to 100": 45, "100 to 150": 14, "150 to 200": 5, "200 to 250": 4, "250 to 300": 3, "over 300": 4}, "percent_of_heat_by_branch": {"1": 31, "2": 19, "3": 17, "4": 5, "5": 6, "6": 3, "7 to 54": 18}, "modes_that_carry_the_most_heat": [{"branch": 1, "at": "q = (1/9, 0, 0)", "equivalent_wavevectors": 4, "frequency_cm-1": 30, "speed_km_per_s": 3.7, "lifetime_ps": 110, "percent_of_heat": 6.2}, {"branch": 3, "at": "q = (1/9, 0, 0)", "equivalent_wavevectors": 4, "frequency_cm-1": 51, "speed_km_per_s": 6.3, "lifetime_ps": 28, "percent_of_heat": 4.3}, {"branch": 1, "at": "q = (1/9, 0, 1/5)", "equivalent_wavevectors": 8, "frequency_cm-1": 42, "speed_km_per_s": 3.8, "lifetime_ps": 46, "percent_of_heat": 4.2}, {"branch": 3, "at": "q = (0, 0, 1/5)", "equivalent_wavevectors": 2, "frequency_cm-1": 61, "speed_km_per_s": 8.2, "lifetime_ps": 30, "percent_of_heat": 3.5}, {"branch": 3, "at": "q = (1/9, 0, 1/5)", "equivalent_wavevectors": 8, "frequency_cm-1": 77, "speed_km_per_s": 6.6, "lifetime_ps": 12, "percent_of_heat": 3.2}, {"branch": 2, "at": "q = (1/9, 0, 1/5)", "equivalent_wavevectors": 8, "frequency_cm-1": 50, "speed_km_per_s": 4.8, "lifetime_ps": 19, "percent_of_heat": 2.8}, {"branch": 1, "at": "q = (0, 0, 1/5)", "equivalent_wavevectors": 2, "frequency_cm-1": 27, "speed_km_per_s": 3.6, "lifetime_ps": 120, "percent_of_heat": 2.8}, {"branch": 2, "at": "q = (0, 0, 1/5)", "equivalent_wavevectors": 2, "frequency_cm-1": 27, "speed_km_per_s": 3.6, "lifetime_ps": 120, "percent_of_heat": 2.8}], "heat_capacity_weighted_anharmonic_linewidth_percent_of_frequency": 2.3, "cubic_forces_at_classical_thermal_displacements_percent_of_harmonic": 15, "four_phonon_percent_of_heat_carrying_phonons_scattering": 7, "tunnelling_percent_of_conductivity": 6}, "structure": {"cell": {"a": 4.755, "c": 9.333}, "sites": [["Sc", "4e", 0, 0, 0.3336], ["W", "2a", 0, 0, 0], ["O", "4f", 0.2875, 0.2875, 0], ["O", "8j", 0.3102, 0.3102, 0.347]], "relaxed_in": "r²SCAN", "starting_structure": "a calculated one from the Alexandria database"}, "ground_state": {"method": "r²SCAN", "program": "dft", "energy_above_hull_meV_per_atom": 9, "magnetic_order": "none"}, "notes_on_the_results": {"notes": ["The conductivity would be 7% higher without four-phonon scattering, and 1% higher in the relaxation-time approximation.", "Our own correction for the longest sound waves, which phono3py's mesh samples poorly, gives 15% of the conductivity.", "Tunnelling isn't calculated again for the mean values without four-phonon scattering, with one isotope of each element and in grains, but is held at 0.63 W/(m K).", "By the fitted force constants, the lowest optical mode at Γ is 74 cm⁻¹, moving the atoms mostly perpendicular to c, with 75% of its kinetic energy on W and 22% on Sc; and the lowest mode of the waves that double the cell, at Z, is 59 cm⁻¹, moving the atoms mostly perpendicular to c, with 54% of its kinetic energy on W, 28% on Sc and 18% on O (12% on O2).", "A separate calculation of its harmonic spectrum, by frozen waves, found no imaginary mode at its own wavevectors.", "The remaining notes are on the crystal's structure and ground state.", "The crystal lies 9 meV per atom above another structure of this formula, one built by analogy with a form of Sc₂TeO₆, in space group P321."]}, "run_times": {"this_property": ["Drawing of randomly displaced supercells: 2 s on 4 vCPUs (Intel Xeon).", "r²SCAN single point, 62 runs: from 8 s (54 atoms, 2×2×2 k-mesh) to 29 s (90 atoms, 2×2×2 k-mesh) on 16 vCPUs (AMD EPYC), summing to 15 min.", "r²SCAN single point, 8 runs: from 12 s (54 atoms, 6 k-points) to 24 s (72 atoms, 4 k-points) on 4 vCPUs (AMD EPYC), summing to 2.4 min.", "r²SCAN DFPT permittivity and Born charges with their ground state (18 atoms, 64 k-points, further k-points of its own for the field's response): 13 s on 16 vCPUs (AMD EPYC).", "phono3py and FourPhonon, phonon Boltzmann transport with three-phonon scattering and randomly sampled four-phonon processes, after a fit of force constants to given forces (18 atoms, 405 three-phonon q-points): 2.9 min on 16 vCPUs (AMD EPYC).", "Together these used 5.1 vCPU-hours."]}}